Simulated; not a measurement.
{"material": "amorphous SiO₂/largely crystalline HfO₂ with an oxide layer of Po", "family": "dipole layers between amorphous silica and largely crystalline hafnia", "design": {"dopant": "Po", "codopant": null, "share": 50}, "added_cations_1e14_per_cm2": {"Po": 7.26}, "method": "Learned potentials made this structure. NEP89 quenched the two films, and PET-MAD relaxed them, and then, with every mass set to 25 u, melted the middle of the stack at 5000 K, held it at 3200 K for 4.5 ps, cooled it to 1400 K in 9 ps and then to 100 K, and relaxed it. r²SCAN at 500 eV (PAW, Γ point, dipole correction) then relaxed it for up to 12 steps, towards 0.12 eV/Å. Atoms tagged 0 stayed where the potentials put them, and those tagged 2 moved as one body. The undoped stacks' and crystalline oxides' values were calculated beforehand in the DFT code, with the same PAW files. A threshold shift is the vacuum step of a blank, which is the same stack with a layer of HfO₂, less this stack's.", "check_against_measurements": "This method missed its check: for six elements, differences between mean shifts were 0.32 V off, where 0.25 was allowed and predicting no change gives 0.44. That supports a large change's direction, and not its size. The other quantities are unchecked. No measured shift was compared for Po.", "limits": "There is no silicon channel, gate metal or fixed charge, and the layer was put at the interface by hand. The potentials have no explicit long-range electrostatics. PET-MAD's energies favour large dipoles more than r²SCAN's do, so it probably exaggerates differences between layers. The slab's free faces can set its gap. The melt's height is fixed by an assumed volume for each oxide, which the added thickness mostly repeats.", "note": "This is one small glass. Its step scatters from glass to glass by 0.6 to 1.2 V, depending on the layer, so only the mean of many is a prediction. A state's shares are as the DFT code divides it among the atoms, and another division would give other shares.", "zero_of_the_shifts": "The blank only adds HfO₂ to HfO₂, which should shift nothing, yet its vacuum step lies 0.26 ± 0.05 V from that of the stack with no layer, for an unknown cause. So the zero of these shifts is unsure by about that much, and those from the blank were mostly more negative than the measured ones.", "threshold_shift_of_all_cells_V": {"mean": -0.785, "standard_error": 0.059, "cells": 126, "mean_from_the_stack_with_no_layer": -0.517}, "r2SCAN": {"vacuum_step_hafnia_less_silica_eV": -0.642, "slab_gap_eV": 3.111, "highest_filled_state_shares": {"O": 0.88, "Si": 0.0, "Hf": 0.03, "Po": 0.09}, "lowest_empty_state_shares": {"O": 0.49, "Si": 0.0, "Hf": 0.04, "Po": 0.47}, "threshold_shift_V": -0.741, "largest_force_left_eV_per_angstrom": 0.12, "dopants": {"Po": {"effective_coordination_number": 3.92, "oxygen_bond_angstrom": 2.103, "share_of_its_oxygens_on_Si": 0.29, "share_of_its_oxygens_on_Hf": 0.61}}, "Si_O_Si_bridges": 43, "oxygens_on_one_Si": 10, "O_O_bonds": 0}, "structure_from_the_learned_potentials": {"cell_angstrom": [10.5, 10.5, 30.0], "elements": "O O O O O O O O Si O Si O O O Si O Si O O Si O Si O O Si Si Si O O O Si O O O Si O Si O O O Si O O O O O O O O Si Si Si Si O Si O O O O Si O O Si O Si O Si O O O Si Si Hf O O Hf Hf O O O O Hf O O O O O Hf O Hf O O O O Hf O O Hf O Hf O Hf O O O O O O Hf O O O O Hf Hf Hf O Hf O O Hf O O O Hf O Hf O O O Hf Hf O O Hf O Hf O O O Hf O Hf O O Po O O O Po O O Po O O O Po Po O Po Po O O O O O O Po", "tags": "001010101101101100101000000111100101010101101000101000101111001110101011212122221212212111121121211212122211222212112122112122122122112111121211111111111111111111111111", "positions_angstrom": [[5.346, 7.885, 5.695], [6.791, 5.822, 6.096], [5.46, 0.831, 16.657], [0.037, 2.566, 6.911], [6.066, 5.58, 12.49], [3.437, 4.273, 8.33], [8.574, 4.661, 12.246], [1.665, 0.792, 5.943], [3.77, 8.356, 11.783], [6.251, 0.703, 10.386], [1.586, 2.216, 6.705], [7.29, 5.15, 10.08], [0.268, 8.866, 11.227], [2.336, 8.826, 7.441], [7.248, 10.225, 9.552], [1.866, 3.06, 10.347], [7.77, 0.373, 6.544], [4.191, 5.452, 6.071], [6.457, 3.151, 11.406], [1.474, 7.513, 7.918], [4.713, 1.59, 12.346], [8.383, 5.905, 6.365], [7.542, 0.557, 8.139], [5.347, 9.317, 7.891], [9.937, 8.491, 6.155], [5.214, 8.133, 9.006], [2.143, 9.734, 6.08], [0.369, 3.552, 12.245], [4.797, 8.009, 12.958], [4.192, 8.057, 10.224], [9.831, 10.193, 11.364], [5.153, 6.782, 8.091], [8.458, 3.424, 8.23], [2.174, 1.644, 12.669], [2.932, 2.97, 9.145], [3.332, 9.914, 11.844], [5.375, 6.476, 6.494], [9.999, 2.136, 15.828], [8.534, 5.994, 7.99], [2.422, 7.461, 11.969], [9.028, 3.075, 6.732], [7.201, 0.689, 14.377], [9.887, 4.644, 9.949], [8.937, 9.77, 6.245], [0.25, 6.225, 11.748], [9.098, 7.178, 5.618], [3.725, 9.862, 5.639], [1.899, 6.135, 7.138], [8.704, 10.132, 10.232], [8.52, 4.809, 9.101], [9.112, 6.415, 16.405], [2.922, 4.879, 6.899], [5.168, 9.394, 6.263], [10.449, 7.977, 7.61], [8.134, 9.923, 14.013], [0.84, 8.941, 5.376], [6.666, 8.673, 9.664], [0.194, 1.06, 11.082], [9.191, 10.303, 12.828], [1.152, 2.253, 11.574], [6.382, 10.398, 5.83], [2.355, 1.893, 8.091], [1.062, 7.472, 11.077], [4.316, 2.432, 9.853], [5.438, 1.979, 10.943], [8.192, 1.866, 6.036], [3.487, 0.658, 12.883], [2.261, 3.598, 6.107], [1.492, 7.231, 9.518], [8.988, 4.465, 5.881], [10.038, 4.794, 11.546], [7.03, 4.655, 11.624], [3.9, 2.44, 24.199], [9.114, 4.096, 20.702], [2.611, 4.193, 24.569], [2.709, 6.295, 16.727], [1.234, 4.192, 23.099], [0.112, 9.442, 22.802], [7.892, 5.935, 22.608], [7.886, 9.437, 22.608], [7.102, 10.06, 18.679], [3.897, 9.44, 24.2], [7.607, 6.968, 16.691], [5.365, 5.941, 22.801], [5.051, 7.69, 24.62], [6.712, 4.16, 21.07], [2.638, 9.44, 22.616], [5.116, 4.173, 18.341], [9.624, 9.057, 19.812], [3.867, 9.771, 16.251], [4.055, 5.957, 14.949], [7.856, 7.689, 24.56], [6.568, 0.72, 20.938], [9.326, 2.335, 18.914], [1.234, 7.693, 23.101], [10.304, 7.264, 17.087], [2.606, 0.69, 24.57], [3.023, 9.373, 20.404], [1.457, 7.608, 20.946], [3.902, 5.94, 24.197], [6.606, 5.625, 18.9], [6.486, 4.192, 23.094], [4.018, 0.686, 20.443], [10.297, 7.693, 24.624], [5.053, 4.191, 24.621], [2.608, 7.693, 24.572], [8.992, 9.71, 15.39], [9.327, 4.791, 16.848], [9.145, 9.44, 24.192], [2.642, 5.944, 22.615], [0.115, 2.443, 22.803], [5.361, 9.442, 22.804], [1.43, 4.209, 20.868], [9.147, 2.441, 24.192], [5.412, 0.758, 18.852], [0.11, 0.528, 19.534], [5.048, 0.692, 24.623], [2.896, 2.434, 20.412], [7.855, 0.693, 24.557], [10.295, 0.691, 24.621], [0.388, 7.768, 18.96], [2.7, 8.185, 16.305], [7.858, 4.194, 24.57], [7.062, 7.715, 20.884], [6.478, 0.692, 23.091], [7.889, 2.449, 22.608], [7.858, 9.598, 20.501], [0.118, 5.943, 22.808], [10.3, 4.19, 24.623], [1.534, 0.724, 21.018], [1.232, 0.692, 23.099], [9.147, 5.939, 24.194], [7.513, 3.432, 14.641], [3.215, 4.376, 17.432], [6.481, 7.692, 23.091], [4.049, 7.642, 20.427], [2.89, 6.057, 20.499], [3.934, 4.279, 20.186], [10.215, 0.006, 17.637], [2.64, 2.438, 22.617], [7.791, 5.814, 20.503], [5.362, 2.442, 22.803], [7.825, 2.429, 20.461], [9.095, 0.77, 20.828], [5.779, 3.619, 16.578], [6.063, 7.632, 17.919], [2.494, 0.596, 16.747], [9.073, 6.159, 14.793], [5.501, 8.367, 15.956], [8.699, 0.795, 16.675], [6.412, 2.566, 18.998], [3.879, 2.265, 18.442], [2.916, 4.67, 13.934], [1.584, 9.457, 19.062], [1.913, 6.339, 18.688], [4.329, 9.546, 18.355], [6.147, 7.074, 14.196], [9.404, 3.976, 14.878], [4.566, 6.267, 17.653], [10.46, 4.173, 19.198], [5.766, 2.236, 15.108], [3.396, 2.979, 14.944], [1.392, 2.261, 19.021], [7.399, 8.562, 13.52], [9.572, 6.269, 19.573], [3.815, 0.136, 14.354], [1.547, 5.167, 15.324], [2.237, 2.554, 16.924]]}, "structure_after_r2SCAN": {"cell_angstrom": [10.5, 10.5, 30.0], "elements": "O O O O O O O O Si O Si O O O Si O Si O O Si O Si O O Si Si Si O O O Si O O O Si O Si O O O Si O O O O O O O O Si Si Si Si O Si O O O O Si O O Si O Si O Si O O O Si Si Hf O O Hf Hf O O O O Hf O O O O O Hf O Hf O O O O Hf O O Hf O Hf O Hf O O O O O O Hf O O O O Hf Hf Hf O Hf O O Hf O O O Hf O Hf O O O Hf Hf O O Hf O Hf O O O Hf O Hf O O Po O O O Po O O Po O O O Po Po O Po Po O O O O O O Po", "tags": "001010101101101100101000000111100101010101101000101000101111001110101011212122221212212111121121211212122211222212112122112122122122112111121211111111111111111111111111", "positions_angstrom": [[5.346, 7.885, 5.695], [6.791, 5.822, 6.096], [5.386, 1.04, 16.492], [0.037, 2.566, 6.911], [6.06, 5.616, 12.508], [3.437, 4.273, 8.33], [8.564, 4.717, 12.22], [1.665, 0.792, 5.943], [3.741, 8.418, 11.727], [6.269, 0.724, 10.387], [1.586, 2.216, 6.705], [7.287, 5.161, 10.07], [0.288, 8.944, 11.226], [2.336, 8.826, 7.441], [7.241, 10.226, 9.545], [1.874, 3.123, 10.34], [7.77, 0.373, 6.544], [4.191, 5.452, 6.071], [6.447, 3.183, 11.4], [1.474, 7.513, 7.918], [4.658, 1.65, 12.279], [8.383, 5.905, 6.365], [7.542, 0.557, 8.139], [5.347, 9.317, 7.891], [9.937, 8.491, 6.155], [5.214, 8.133, 9.006], [2.143, 9.734, 6.08], [0.359, 3.611, 12.225], [4.792, 8.102, 12.87], [4.155, 8.063, 10.184], [9.831, 10.262, 11.308], [5.153, 6.782, 8.091], [8.458, 3.424, 8.23], [2.096, 1.652, 12.602], [2.932, 2.97, 9.145], [3.288, 9.973, 11.721], [5.375, 6.476, 6.494], [9.884, 2.398, 15.647], [8.534, 5.994, 7.99], [2.405, 7.509, 11.966], [9.028, 3.075, 6.732], [7.124, 0.905, 14.175], [9.896, 4.669, 9.934], [8.937, 9.77, 6.245], [0.223, 6.284, 11.742], [9.098, 7.178, 5.618], [3.725, 9.862, 5.639], [1.899, 6.135, 7.138], [8.708, 10.105, 10.188], [8.52, 4.809, 9.101], [8.976, 6.71, 16.288], [2.922, 4.879, 6.899], [5.168, 9.394, 6.263], [10.449, 7.977, 7.61], [8.053, 10.125, 13.888], [0.84, 8.941, 5.376], [6.649, 8.678, 9.679], [0.15, 1.146, 10.962], [9.187, 10.451, 12.756], [1.106, 2.308, 11.522], [6.382, 10.398, 5.83], [2.355, 1.893, 8.091], [1.045, 7.532, 11.071], [4.33, 2.434, 9.811], [5.447, 2.007, 10.91], [8.192, 1.866, 6.036], [3.428, 0.708, 12.769], [2.261, 3.598, 6.107], [1.472, 7.252, 9.523], [8.988, 4.465, 5.881], [10.027, 4.849, 11.523], [7.0, 4.699, 11.62], [3.748, 2.7, 23.97], [9.001, 4.366, 20.49], [2.459, 4.453, 24.34], [2.552, 6.496, 16.537], [1.082, 4.452, 22.87], [-0.04, 9.702, 22.573], [7.74, 6.195, 22.379], [7.734, 9.697, 22.378], [6.989, 10.258, 18.452], [3.745, 9.7, 23.97], [7.576, 7.375, 16.735], [5.213, 6.201, 22.572], [4.899, 7.95, 24.391], [6.584, 4.409, 20.835], [2.486, 9.7, 22.387], [4.962, 4.405, 18.127], [9.513, 9.337, 19.557], [3.78, 9.934, 16.125], [4.0, 6.141, 14.837], [7.704, 7.949, 24.331], [6.444, 0.974, 20.682], [9.22, 2.595, 18.705], [1.082, 7.953, 22.871], [10.281, 7.485, 16.846], [2.454, 0.95, 24.341], [2.902, 9.626, 20.216], [1.326, 7.866, 20.708], [3.75, 6.2, 23.968], [6.466, 5.858, 18.693], [6.334, 4.452, 22.865], [3.887, 0.938, 20.262], [10.145, 7.953, 24.395], [4.901, 4.451, 24.392], [2.456, 7.953, 24.343], [8.864, 9.914, 15.292], [9.198, 5.075, 16.729], [8.993, 9.7, 23.962], [2.49, 6.204, 22.386], [-0.037, 2.702, 22.574], [5.209, 9.702, 22.575], [1.291, 4.462, 20.638], [8.995, 2.701, 23.963], [5.311, 1.018, 18.696], [-0.006, 0.808, 19.323], [4.896, 0.951, 24.394], [2.766, 2.685, 20.194], [7.703, 0.953, 24.327], [10.143, 0.951, 24.391], [0.291, 8.039, 18.75], [2.583, 8.388, 16.147], [7.706, 4.454, 24.34], [6.94, 7.968, 20.607], [6.326, 0.952, 22.862], [7.737, 2.709, 22.379], [7.758, 9.854, 20.281], [-0.034, 6.203, 22.578], [10.148, 4.45, 24.393], [1.398, 1.0, 20.787], [1.08, 0.952, 22.869], [8.995, 6.199, 23.965], [7.416, 3.609, 14.578], [3.002, 4.554, 17.229], [6.329, 7.952, 22.861], [3.932, 7.881, 20.23], [2.769, 6.303, 20.296], [3.796, 4.532, 19.978], [10.185, 0.307, 17.401], [2.488, 2.698, 22.388], [7.671, 6.055, 20.283], [5.21, 2.702, 22.574], [7.719, 2.7, 20.239], [8.974, 1.025, 20.62], [5.568, 3.868, 16.351], [5.877, 7.866, 17.87], [2.47, 0.822, 16.587], [8.752, 6.421, 14.684], [5.41, 8.546, 15.855], [8.611, 1.027, 16.514], [6.334, 2.813, 18.753], [3.799, 2.506, 18.276], [2.901, 4.913, 13.751], [1.492, 9.718, 18.854], [1.76, 6.539, 18.498], [4.255, 9.753, 18.22], [6.144, 7.274, 14.16], [9.26, 4.248, 14.78], [4.377, 6.489, 17.529], [10.35, 4.463, 19.004], [5.658, 2.408, 14.952], [3.292, 3.188, 14.705], [1.288, 2.526, 18.756], [7.309, 8.766, 13.408], [9.452, 6.526, 19.332], [3.76, 0.213, 14.234], [1.442, 5.412, 15.027], [2.093, 2.74, 16.703]]}, "run_times": ["melt and quench of 2 cells with the learned potential PET-MAD, 64 runs (168 atoms): 2,073 to 5,626 s each on 4 vCPUs (AMD EPYC, Intel Xeon).", "r²SCAN relaxation, 128 runs (168 atoms): 518 to 2,267 s each on 16 vCPUs (AMD EPYC, Intel Xeon).", "HSE06 single point, 4 runs (168 atoms): 678 to 897 s each on 16 vCPUs (AMD EPYC)."]}